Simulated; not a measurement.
{"formula": "La3Ga2Si3", "space_group": "Cmcm", "property": "plasma frequency and Fermi velocity", "method": {"name": "r²SCAN", "program": "The DFT code and BoltzTraP2 26.3.1", "known_error": "In our tests on 28 metals, its plasma frequencies missed the measured ones by 13% in the median and were mostly too high, most of all in the magnets Fe and FeSn, at 1.7 and 2.6 times the measured."}, "notes": ["BoltzTraP2 interpolated the bands from 723 irreducible k-points. The sums over the Fermi surface are at 300 K, without spin–orbit coupling. The plasma frequency is Drude's, unscreened. All electrons are taken to have one mean free path λ, which isn't calculated. Correlations that make electrons heavier are left out.", "These are the figures of the magnetic order that is given, and can change much with that order."], "caution": "The crystal's structure or ground state is in some doubt; see the notes after the results.", "values": {"plasma_frequency_eV": 2.22, "rms_fermi_velocity_1e5_m_per_s": 3.16, "resistivity_times_mean_free_path_1e-16_ohm_m2": 34.9, "lowest_plasma_frequency_eV": 1.9, "highest_plasma_frequency_eV": 2.48, "resistivity_times_mean_free_path_along_best_axis_1e-16_ohm_m2": 28.5, "resistivity_times_mean_free_path_along_worst_axis_1e-16_ohm_m2": 45.0, "spin_polarisation_of_current_percent": -6}, "structure": {"cell": {"a": 4.217, "b": 11.411, "c": 15.733}, "sites": [["La", "4c", 0, 0.044, 0.25], ["La", "8f", 0, 0.3485, 0.0912], ["Ga", "8f", 0, 0.3613, 0.6187], ["Si", "4c", 0, 0.7651, 0.25], ["Si", "8f", 0, 0.0653, 0.0567]], "relaxed_in": "r²SCAN", "starting_structure": "a calculated one from the Alexandria database"}, "ground_state": {"method": "r²SCAN", "program": "dft", "energy_above_hull_meV_per_atom": 75, "magnetic_order": "ferromagnetic", "kind_of_order_is_decided_in_this_method": false}, "notes_on_the_results": {"notes": ["The plasma frequency is 2.48 eV along c, 2.23 along a and 1.90 along b, with a root mean square of 2.22.", "The resistivity times λ is 28.5 × 10⁻¹⁶ Ω m² along c, 34.7 along a and 45.0 along b, with a harmonic mean of 34.9.", "The mean plasma frequency is 1.52 eV for the majority spin and 1.61 eV for the minority spin, which add in squares. In these sums the two spins have 0.16 and 0.28 states per eV and atom, with root-mean-square velocities of 3.56 and 2.90 × 10⁵ m/s. With one relaxation time, the current's spin polarisation is 6%, in favour of the minority spin.", "The remaining notes are on the crystal's structure and ground state.", "The magnetic order is undecided, since a rougher run with opposed spins, which are slight within the atomic spheres, ended near or below parallel spins and wasn't followed up. DFT often gives a metal weak moments that the real one lacks, so this one's may not be real."]}, "run_times": {"this_property": ["r²SCAN single point with band energies, 7 runs (16 atoms, 288 k-points, spin-polarised): from 53 s (bands at 50 k-points) to 2.7 min (bands at 320 k-points) on 16 vCPUs (AMD EPYC), summing to 13 min.", "BoltzTraP2, band interpolation and Boltzmann transport, 4 runs (16 atoms): from 2 s (15 bands, 50 irreducible k-points) to 8 s (16 bands, 723 irreducible k-points) on 4 vCPUs (AMD EPYC), summing to 16 s.", "Together these used 3.5 vCPU-hours."]}}